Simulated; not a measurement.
{"formula": "BaHo2PdO5", "space_group": "P4/mbm", "property": "relaxed structure and formation energy", "method": {"name": "r²SCAN", "program": "our DFT code", "known_error": "On compounds of trivalent lanthanides with 4f in the core in our tests, it missed measured volumes by 1.5% and five formation enthalpies by 0.1 eV per atom on average. Its competing phases and elements may have used any of our builds. Put on one zero, their energies agreed within 0.13 meV per atom in nine of ten, but about one magnetic run in fifty ended in another state."}, "notes": ["A learned potential took the relaxation's first steps, and DFT finished it. No distortion of lower symmetry was looked for, except any that an order of spins or orbitals brings, so the crystal may be unstable against one.", "The hull is built from a list of measured and predicted phases of these elements, in the same method. Most of those were relaxed by a learned potential and then loosely by DFT, which in a few left the potential's cell as it was.", "A label such as O1 counts that element's sites, in the structure's order.", "Our list of phases has no other structure of this formula, so none was compared.", "Ho is calculated as trivalent, with its 4f electrons held in the core, so their moment and levels are left out. Its PAW file is pslibrary's, regenerated with an added f projector that was set by agreement with VASP.", "Holding 4f in the core leaves false steps in formation energy from one lanthanide to the next. In our tests against measurement, and relative to La₂O₃, the sesquioxides in plain r²SCAN are bound too weakly by 0.4 eV for each Pr, 0.25 for Nd and 0.1 for Sm, and too strongly by up to 0.1 for Tb to Er and 0.2 for Tm. Gd's and Lu's, with 4f in the valence, are 0.15 and 0.2 too weak on that scale. The steps are smaller in alloys. The energy above the hull mostly cancels these steps. A frozen 4f shell overstates the lanthanides' contraction. In our r²SCAN tests against measured cells, insulators' volumes were typically 2% too large with Pr or Nd and 1 to 2% too small with Dy to Tm, against 0.5% too large with Y, La or Lu.", "The gap in r²SCAN is usually too narrow, but the 4f levels that are left out, above all Pr's and Tb's, can really lie inside a wide gap, and make the real one narrower still."], "structure": {"cell": {"a": 6.48, "c": 5.847}, "sites": [["Ba", "2a", 0, 0, 0], ["Ho", "4h", 0.1731, 0.6731, 0.5], ["Pd", "2d", 0, 0.5, 0], ["O", "2b", 0, 0, 0.5], ["O", "8k", 0.3592, 0.8592, 0.2603]], "relaxed_in": "r²SCAN", "before_relaxation": {"source": "a measured one from the Crystallography Open Database", "space_group": "P4/mbm", "cell": {"a": 6.522, "c": 5.855}, "sites": [["Ba", "2a", 0, 0, 0], ["Ho", "4h", 0.1733, 0.6733, 0.5], ["Pd", "2d", 0, 0.5, 0], ["O", "2b", 0, 0, 0.5], ["O", "8k", 0.3598, 0.8598, 0.257]]}}, "values": {"formation_energy_eV_per_atom": -3.0, "energy_above_hull_meV_per_atom": 3, "band_gap_eV": 2.47, "gap_is_direct": false, "least_direct_gap_eV": 2.59, "density_g_per_cm3": 8.84, "volume_Å3_per_atom": 13.64, "magnetic_order_without_4f_moments": "none", "dimensions_of_bonding": 3, "is_polar": false, "nearest_neighbours_Å": {"Pd–O": 2.0, "Ho–O": 2.21, "Ba–O": 2.92}, "neighbours": {"Ba": "10 O (2 at 2.92 and 8 at 2.93 Å)", "Ho": "8 O (2 at 2.21, 2 at 2.40 and 4 at 2.48 Å)", "Pd": "4 O at 2.00 Å [PdO₄ square, angles 81 to 99°]", "O1": "4 Ho at 2.40 Å and 2 Ba at 2.92 Å", "O2": "1 Pd at 2.00 Å, 3 Ho (1 at 2.21 and 2 at 2.48 Å) and 2 Ba at 2.93 Å"}, "shortest_distances_of_other_pairs_Å": {"Ho–Ho": 3.17, "Ba–Pd": 3.24, "Ho–Pd": 3.33, "Ba–Ho": 3.78}, "lowest_mixture_of_other_formulas": [{"formula": "Ho2O3", "space_group": "Ia-3", "share_of_atoms": 0.556, "formation_energy_eV_per_atom": -3.946, "structure_is_from": "the Materials Project"}, {"formula": "BaPdO2", "space_group": "Pnma", "share_of_atoms": 0.444, "formation_energy_eV_per_atom": -1.825, "structure_is_from": "our own calculations"}], "energy_above_that_mixture_meV_per_atom": 3}, "measured": ["Measured at an unlisted temperature: a = 6.522 Å and c = 5.855 Å (Zeitschrift für Naturforschung B 51, 461, 1996; COD 2002806). The relaxed volume is 1.4% smaller. In the measured cell, the relaxed fractional coordinates put every atom within 0.02 Å of its measured place.", "Measured: volume 13.84 Å³/atom (diffraction)."], "notes_on_the_results": {"notes": ["Through its 10 O, Ba shares faces with 8 Ho, edges with 4 Ba and 4 Pd, and corners with 2 Ba and 8 Ho. Through its 8 O, Ho shares faces with 4 Ba and 5 Ho, edges with 2 Pd, and corners with 4 Ba, 2 Ho and 2 Pd. Through its 4 O, Pd shares edges with 4 Ba and 4 Ho, and corners with 4 Ho.", "The formation energy is relative to bcc Ba, hcp Ho (taken without spin, though weak 5d moments would lower that metal by about 20 meV per atom in r²SCAN with 4f frozen), fcc Pd (ferromagnetic in r²SCAN, unlike the real metal; the moments lower that metal by about 10 meV per Pd atom) and O₂ molecules.", "The relaxed crystal is itself among the listed phases, one from the Materials Project, and the Materials Project or the COD lists a sample in its space group.", "No moments survive from a start with parallel spins.", "The band gap is indirect, from Z to a point near k = (0.29, 0.29, 0.5). The least direct gap lies at a point near k = (0.2, 0.2, 0.4). Here k is in the reciprocal axes of the conventional cell."]}, "run_times": {"relaxation_and_ground_state": ["The learned potential PET-OMat, first guess at the structure, which DFT may not use (18 atoms): 8 s on 4 vCPUs (AMD EPYC).", "Our DFT code, r²SCAN single point, 2 runs (18 atoms): 24 s (144 k-points) and 26 s (36 k-points, spin-polarised) on 4 vCPUs.", "Our DFT code, r²SCAN relaxation (18 atoms, 36 k-points, 5 steps): 21 s on 4 vCPUs (Intel Xeon).", "Our DFT code, r²SCAN single point with band energies (18 atoms, 36 k-points, bands at 55 k-points): 8 s on 16 vCPUs (AMD EPYC).", "Our DFT code, r²SCAN single point with band energies (18 atoms, 36 k-points, bands at 39 k-points): 21 s on 4 vCPUs (AMD EPYC).", "Together these used 8.8 vCPU-minutes."]}}